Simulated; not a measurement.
{"formula": "NaLiReF6", "space_group": "P-31c", "property": "effective masses", "method": {"name": "r²SCAN without spin–orbit coupling or phonons, as the bare bands' conductivity masses, averaged over each edge's carriers at 300 K", "program": "The DFT code and BoltzTraP2 26.3.1"}, "notes": ["A carrier's mass is the harmonic mean over directions.", "The distance to the next band is the least at one k-point, among the states within 0.1 eV of the edge.", "A density-of-states mass is that of one band with both spins which would hold as many carriers.", "Spin–orbit coupling on its heavy atoms can change the masses markedly.", "The moments are held in their order, which a real crystal may have lost at 300 K. Another order, even of nearly the same energy, can halve or double a heavy mass.", "Values are capped at 50 mₑ. A heavier mass is only rough, and the interpolation's noise can make it far too light.", "The remaining notes are on the crystal's structure and ground state.", "With spin–orbit coupling a gap in r²SCAN is usually too narrow, so it needn't be nearer the real one than the gap without.", "The magnetic orders were compared without spin–orbit coupling, which is strong on Re, and can change which is lowest.", "r²SCAN can choose the wrong magnetic order, or give one to a crystal that really has none."], "caution": "Some of these results are doubtful; see the notes after them.", "structure": {"cell": {"a": 5.23, "c": 9.679}, "sites": [["Na", "2b", 0, 0, 0], ["Li", "2c", "1/3", "2/3", 0.25], ["Re", "2d", "2/3", "1/3", 0.25], ["F", "12i", 0.0095, 0.3586, 0.6408]], "relaxed_in": "r²SCAN", "starting_structure": "a calculated one from the Alexandria database"}, "values": {"electron_mass_mₑ": "over 50", "electron_masses_by_direction_mₑ": {"in the ab plane": "over 50", "along c": "over 50"}, "electron_density_of_states_mass_mₑ": 25, "effective_density_of_conduction_states_at_300_K_per_cm3": 3.2e+21, "conduction_bottom_at": "Γ", "distance_to_the_next_conduction_band_of_its_spin_eV": 0.0, "distance_to_the_conduction_bottom_of_the_other_spin_eV": 1.87, "hole_mass_mₑ": "over 50", "hole_masses_by_direction_mₑ": {"in the ab plane": 39, "along c": "over 50"}, "hole_density_of_states_mass_mₑ": 31, "effective_density_of_valence_states_at_300_K_per_cm3": 4.4e+21, "valence_top_at": "Γ", "distance_to_the_next_valence_band_of_its_spin_eV": 0.0, "distance_to_the_valence_top_of_the_other_spin_eV": "over 3"}, "ground_state": {"method": "r²SCAN", "program": "dft", "energy_above_hull_meV_per_atom": 11, "magnetic_order": "ferromagnetic", "kind_of_order_is_decided_in_this_method": false}, "notes_on_the_results": {"notes": ["Electrons, whose edge lies at Γ: 51 mₑ in the ab plane and 240 along c, with a harmonic mean of 69. Their density-of-states mass, that of one band with both spins which would hold as many carriers as all their valleys do, is 25.2 mₑ. At the edge's own wavevector, the next band of its spin lies 0.04 eV higher. Among the states within 0.1 eV of the edge, that vertical distance falls to zero. The other spin's edge lies about 1.87 eV higher.", "Holes, whose edge lies at Γ: 39.3 mₑ in the ab plane and 140 along c, with a harmonic mean of 52. Their density-of-states mass, that of one band with both spins which would hold as many carriers as all their valleys do, is 31.3 mₑ. Two bands of one spin meet at the edge, to within 5 meV. The other spin's edge lies about 3.79 eV lower.", "The remaining notes are on the crystal's structure and ground state.", "The magnetic order is undecided, since the lowest states are too close to rank with confidence.", "Without a U, the gap in r²SCAN of a compound with moments on an open d shell can be several times too narrow."], "on_the_method": {"known_error": "We have no test on magnets or on bands as narrow as its electrons' and holes', whose masses depend strongly on the functional, and whose real carriers often hop as small polarons."}}, "run_times": {"this_property": ["r²SCAN single point with band energies, 5 runs (18 atoms, 196 k-points, spin-polarised): from 6 s (bands at 40 k-points) to 32 s (bands at 320 k-points) on 16 vCPUs, summing to 71 s.", "BoltzTraP2, band interpolation and Boltzmann transport (18 atoms, 12 bands, 40 irreducible k-points): 8 s on 4 vCPUs (AMD EPYC).", "Together these used 19 vCPU-minutes."]}}